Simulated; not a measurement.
{"formula": "LiMnCrF6", "space_group": "P-31c", "property": "magnetic ordering temperature, exchange couplings and magnons", "method": {"name": "r²SCAN+U (U = 1.7 eV on Mn and 1 eV on Cr) fit to collinear orders' energies, with a classical Monte Carlo", "program": "The DFT code and UppASD 6.0.2", "known_error": "On oxides and fluorides with a U it was mostly too low, and came within a quarter of the measured ordering temperature for 7 of 9 in our first test but only 1 of 11 in a second, where it gave 0.1 to 2 times the measured one, and it was far too high for a ferromagnetic iodide."}, "notes": ["These values belong to the calculated collinear order, which may well not be the real one, and another order would have others.", "The couplings are from the energies of collinear orders, with the relaxed crystal held. 15 runs were made, in cells of up to 36 atoms. The k-meshes have 24 to 48 points.", "The Curie–Weiss temperature is much rougher than an ordering temperature, and can have the wrong sign where couplings compete.", "A coupling's neighbours are the number of such pairs that an atom of its first site has, on average.", "With a U the couplings and magnons may still be too strong. Classical spins order too low, which can hide that in the temperature.", "The remaining notes are on the crystal's structure and ground state.", "In our tests on five chlorides and bromides, the gap in r²SCAN with a U was up to 1.5 eV too narrow. We have tested no fluoride, whose gap may be several eV too narrow.", "r²SCAN+U can choose the wrong magnetic order, or give one to a crystal that really has none."], "caution": "The crystal's structure or ground state is in some doubt; see the notes after the results.", "values": {"curie_temperature_K": 5.2, "mean_field_temperature_K": 7.4, "curie_weiss_temperature_K": 6.5, "model_keeps_the_order": true, "magnon_bandwidth_meV": 1.9, "spin_wave_stiffness_meV_Å2": 2.5, "exchange_stiffness_pJ_per_m": 0.08, "mean_spins_with_what_they_induce_μB": {"Mn": 5.0, "Cr": 3.0}, "chief_couplings": [{"pair": "Mn–Cr", "distance_Å": 3.04, "neighbours": 3, "J_meV": 0.48}, {"pair": "Mn–Cr", "distance_Å": 4.33, "neighbours": 2, "J_meV": 0.02}, {"pair": "Mn–Cr", "distance_Å": 6.08, "neighbours": 3, "J_meV": 0.02}, {"pair": "Mn–Cr", "distance_Å": 6.82, "neighbours": 6, "J_meV": 0.04}, {"pair": "Mn–Mn", "distance_Å": 5.26, "neighbours": 6, "J_meV": 0.02}, {"pair": "Mn–Mn", "distance_Å": 5.29, "neighbours": 6, "J_meV": 0.0}, {"pair": "Cr–Cr", "distance_Å": 5.26, "neighbours": 6, "J_meV": -0.01}, {"pair": "Cr–Cr", "distance_Å": 5.29, "neighbours": 6, "J_meV": 0.04}, {"pair": "Cr–Cr", "distance_Å": 7.47, "neighbours": 6, "J_meV": 0.0}]}, "measured": ["Measured on LiMnCrF6 (P321): Curie temperature 23 K.", "Measured on LiMnCrF6 (LiMnGaF6 type, trigonal, P321): Curie-Weiss temperature -8 K (90 to 473 K)."], "structure": {"cell": {"a": 5.264, "c": 8.667}, "sites": [["Li", "2b", 0, 0, 0], ["Mn", "2c", "1/3", "2/3", 0.25], ["Cr", "2d", "2/3", "1/3", 0.25], ["F", "12i", 0.0294, 0.3584, 0.6299]], "relaxed_in": "r²SCAN+U (U = 1.7 eV on Mn and 1 eV on Cr)", "starting_structure": "a calculated one from the Alexandria database"}, "ground_state": {"method": "r²SCAN+U", "program": "dft", "energy_above_hull_meV_per_atom": 62, "magnetic_order": "ferromagnetic", "kind_of_order_is_decided_in_this_method": false}, "notes_on_the_results": {"notes": ["They are fitted to E = −Σ J e·e over pairs of unit vectors, so a positive J favours parallel spins. There are 10 couplings, out to 7.5 Å, which take in those of longer bonds. Of the couplings, 1 is too small to tell from none, and taken as none. The fit has no separate term for one bond within that reach, at 6.82 Å, so its coupling is either missing or taken in by others. The fit misses the energies by 0.00 meV per spin, where those energies span 1.8 meV per spin.", "All of one atom's couplings add up to: Mn +1.88, Cr +1.92 meV.", "In the model this order is stable against every small turn, so no spiral, canting or other order lies lower.", "The magnons are from linear spin-wave theory without anisotropy. Their stiffness is the geometric mean of three principal values that run from 1.8 to 2.9 meV Å².", "With the same couplings, quantum spins that all had one S would have mean-field and Curie–Weiss temperatures (S + 1)/S times as large as these classical ones. But the model's moments differ in size, and if the real spins do too, no such factor holds.", "The remaining notes are on the crystal's structure and ground state.", "The crystal lies 62 meV per atom above another structure of this formula, one built by analogy with a form of LiMnVF₆, in space group P321.", "The magnetic order is undecided, since the lowest states are too close to rank with confidence.", "The gap depends on the order: in r²SCAN+U and on the same k-points, another state, with opposed spins and no net moment, has a gap that is 0.07 eV wider."]}, "run_times": {"this_property": ["r²SCAN+U single point, 6 runs (18 atoms, 48 k-points, spin-polarised): 10 to 30 s each on 4 vCPUs (Intel Xeon), summing to 2.0 min.", "r²SCAN+U single point, 9 runs (36 atoms, 24 k-points, spin-polarised): 13 to 39 s each on 16 vCPUs (Intel Xeon), summing to 3.0 min.", "UppASD, classical Heisenberg Monte Carlo temperature scan with the model's ground state and spin waves (4 spins and 58 couplings per cell, supercells of some thousands of spins): 26 s on 16 vCPUs (AMD EPYC).", "Together these used 63 vCPU-minutes."]}}